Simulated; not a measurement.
{"formula": "Sc4Mg2Zr", "space_group": "Cmmm", "property": "optical response and colour of a metal", "method": {"name": "r²SCAN", "program": "dft", "known_error": "In our tests on 21 metals, its reflectance near 633 nm missed the measured one by 4 percentage points in the median, but by 19 to 28 in copper, TiN and AuAl₂, and in an earlier test by 38 in VN."}, "notes": ["The spectrum is that of independent particles, without local fields or spin–orbit coupling. The free electrons' damping isn't calculated, but taken as 0.1 eV. The transitions between bands are smeared by 0.1 eV, and their lifetimes, which would smooth peaks and dips, are left out.", "A reflectance is a flat surface's at normal incidence, and the colour is that of its mirror reflection in daylight. They and ε are means over polarisations. The film is free-standing and has that mean ε, and the sunlight is AM1.5G. The sphere is far smaller than the wavelength, and a value for a range is a mean over photon energy.", "These are the figures of the magnetic order that is given, and can change much with that order. The plasma energy and colour can be far off if the moments are false.", "The lowest plasmon is taken as the first energy at which ε₁ rises through zero with an ε₂ under 2, or under 5 if that zero is sharp. The strongest peak of energy loss can lie far higher. Over 8 eV ε₁ often grazes zero, so the plasmon can be many eV wide, and another zero could have counted. Its energy hasn't been tested against measurement."], "caution": "The crystal's structure or ground state is in some doubt; see the notes after the results.", "values": {"unscreened_plasma_energy_of_free_electrons_eV": 2.45, "least_unscreened_plasma_energy_over_polarisations_eV": 1.33, "polarisation_of_plasmon_and_onset": "along a", "lowest_plasmon_eV": 13.17, "interband_onset_eV": null, "reflectance_percent": {"450 nm": 55, "550 nm": 58, "633 nm": 65, "650 nm": 66}, "permittivity_at_633_nm": {"ε1": -10, "ε2": 15}, "interband_ε2": {"0.5 eV": 79, "0.75 eV": 61, "1 eV": 47, "1.25 eV": 32, "1.5 eV": 27, "2 eV": 14, "3 eV": 10, "5 eV": 3.7}, "plasmonic_quality_−ε1/ε2_at_633_nm": 0.69, "colour_CIELAB": {"L*": 81, "a*": 3, "b*": 3, "C*": 4}, "sunlight_absorbed_by_an_opaque_piece_percent": 36, "daylight_through_a_10_nm_film_percent": 30, "width_of_hyperbolic_range_eV": 0.0, "absorption_of_a_small_sphere_in_water_um2_per_um3": {"400 to 700 nm": 21, "700 to 1350 nm": 4.7}, "mean_interband_ε2_from_800_to_2500_nm": 47}, "structure": {"cell": {"a": 3.248, "b": 32.882, "c": 3.215}, "sites": [["Sc", "4i", 0, 0.0688, 0], ["Sc", "4j", 0, 0.3598, 0.5], ["Mg", "4i", 0, 0.2098, 0], ["Zr", "2c", 0.5, 0, 0.5]], "relaxed_in": "r²SCAN", "starting_structure": "a calculated one from the Alexandria database"}, "ground_state": {"method": "r²SCAN", "program": "dft", "energy_above_hull_meV_per_atom": 103, "magnetic_order": "antiferromagnetic"}, "notes_on_the_results": {"notes": ["The free electrons' plasma energy is 2.45 eV (3.1 along a, 1.3 along b and 2.6 along c). The plasmon is given for light polarised along a, where the crystal conducts best. With the transitions between bands, the lowest plasmon lies at 13.17 eV, where that polarisation's ε₁ rises through zero and ε₂, with the free electrons' part, is 0.29.", "For light polarised along a, the ε₂ of the transitions between bands is already over 1 at 0.3 eV, the lowest energy that is looked at, so no onset is given. A clear window, in which it stays under 1 just above the plasmon, is looked for only where the plasmon lies under 5 eV.", "At 633 nm, by axis, ε is −5.7 + 14i along a, −15 + 15i along b and −9.1 + 15i along c. Depending on the polarisation, it reflects 57% along a, 73% along b and 64% along c, a contrast of 15 points by the unrounded values.", "The absorption of a small sphere of it in water has no strong, clear peak between 0.5 and 5 eV, but rises to 142 μm² per μm³ by 5 eV. The sphere's plasmon needs ε₁ near −3.5 and a small ε₂.", "From 0.3 eV, the lowest energy that is looked at, to 0.86 eV, ε₁ is negative for one polarisation and positive for another. But to count as hyperbolic it has to be larger in size than ε₂ in both, and no such range is 0.05 eV wide. Within that stretch it comes nearest at 0.30 eV, where ε is −82 + 171i along a, 43 + 135i along b and −72 + 189i along c.", "The remaining notes are on the crystal's structure and ground state.", "DFT often gives a metal weak moments that the real one lacks, so this one's may not be real.", "Against the structure on which the magnetic orders were first compared, the lowest one's relaxation strains the crystal by up to 3.4%."]}, "run_times": {"this_property": ["r²SCAN single point with independent-particle optics (7 atoms, 484 k-points, 114 bands, k·p interpolation between the k-points, spin-polarised): 1.8 min on 16 vCPUs (AMD EPYC)."]}}